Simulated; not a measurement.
{"formula": "KTlReF6", "space_group": "P-31c", "property": "band gap", "method": {"name": "HSE06, without phonons or spin–orbit coupling", "program": "dft", "known_error": "In our one test on a magnet of a 4d or 5d metal HSE06's gap was about 2 eV wider than the measured one, and in 44 magnetic insulators of 3d metals it missed by 0.7 eV on average."}, "notes": ["The least direct gap is taken within one spin.", "HSE06's band edges were sought on its k-mesh, at points where the ground state's bands lie at or near their edges, and where its own levels pointed to a narrower gap. So a place that symmetry doesn't fix is usually taken from those bands, and is only rough.", "Excitations within a partly filled d shell can absorb light far below this gap.", "Spin–orbit coupling, which is left out, may change this gap.", "Coordinates of k are in the reciprocal axes of the conventional cell.", "The remaining notes are on the crystal's structure and ground state.", "The magnetic orders were compared without spin–orbit coupling, which is strong on Re, and can change which is lowest.", "r²SCAN can choose the wrong magnetic order, or give one to a crystal that really has none."], "caution": "The crystal's structure or ground state is in some doubt; see the notes after the results.", "structure": {"cell": {"a": 6.487, "c": 9.301}, "sites": [["K", "2c", "1/3", "2/3", 0.25], ["Tl", "2b", 0, 0, 0], ["Re", "2d", "2/3", "1/3", 0.25], ["F", "12i", 0.079, 0.4144, 0.6344]], "relaxed_in": "r²SCAN", "starting_structure": "a calculated one from the Alexandria database"}, "values": {"band_gap_eV": 3.63, "gap_type": "between opposite spins", "valence_top_at": "near k = (0.67, −0.33, 0.25)", "conduction_bottom_at": "Γ", "least_direct_gap_eV": 4.22, "least_direct_gap_at": "Γ", "band_gap_with_spin_orbit_eV": null}, "ground_state": {"method": "r²SCAN", "program": "dft", "energy_above_hull_meV_per_atom": 38, "band_gap_eV": 2.3, "band_gap_with_spin_orbit_eV": 2.1, "magnetic_order": "ferromagnetic", "kind_of_order_is_decided_in_this_method": false}, "notes_on_the_results": {"notes": ["The valence top is in the majority spin, and the conduction bottom in the other.", "HSE06 with spin–orbit coupling isn't set up here for magnets. The change that the coupling makes in r²SCAN would leave a gap of 3.43 eV, but what it does to this partly filled shell there needn't hold in HSE06.", "The remaining notes are on the crystal's structure and ground state.", "The magnetic order is undecided, since the lowest states are too close to rank with confidence.", "The gap depends on the order: in r²SCAN and on the same k-points, another state, with opposed spins and no net moment, has a gap that is 0.21 eV wider."]}, "run_times": {"this_property": ["HSE06 single point with band energies (18 atoms, 24 k-points, bands at 1 k-point, spin-polarised): 46 s on 16 vCPUs (Intel Xeon)."]}}